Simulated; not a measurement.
{"formula": "Y2SeS", "space_group": "R3m", "property": "Bader charges", "method": {"name": "r²SCAN, with Bader's analysis of the density", "program": "our DFT code", "known_error": "In our tests on over 100 crystals, our DFT code's and VASP's mean charges of an element differed by 0.01 e in the median, and by about 0.3 e at most, in perchlorates, where our DFT code's match a calculation with all the electrons."}, "notes": ["Sites are numbered by element in the order of the structure's list, and are given only where an element's atoms differ by 0.05 e or more.", "A Bader charge is not an oxidation state: in a salt it's usually smaller, and in an alloy it also counts how the atoms share the space.", "Our own script averages the atoms' charges, and gives any maximum of the density on a bond between two like atoms of a non-metal or metalloid to those atoms.", "Electrons between the atoms, as in an electride, count as an atom's unless the density has a maximum there."], "values": {"mean_charges_e": {"Y": 1.66, "Se": -1.48, "S": -1.84}, "charges_of_unlike_sites_e": {"Y1": 1.74, "Y2": 1.57}, "mean_basin_volumes_Å3": {"Y": 16.4, "Se": 31.2, "S": 26.9}}, "structure": {"cell": {"a": 3.909, "c": 20.608}, "sites": [["Y", "3a", 0, 0, 0], ["Y", "3a", 0, 0, 0.1851], ["Se", "3a", 0, 0, 0.4244], ["S", "3a", 0, 0, 0.5951]], "relaxed_in": "r²SCAN", "starting_structure": "a calculated one from the Alexandria database"}, "ground_state": {"method": "r²SCAN", "program": "our DFT code", "energy_above_hull_meV_per_atom": 0, "magnetic_order": "none"}, "run_times": {"this_property": ["Our DFT code, r²SCAN single point with Bader charges (4 atoms, 2,704 k-points): 38 s on 4 vCPUs (AMD EPYC)."]}}